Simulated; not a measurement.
{"formula": "Pr3Ni4Ge4", "space_group": "Immm", "property": "electric field gradients and quadrupole couplings", "method": {"name": "r²SCAN", "program": "our DFT code", "known_error": "In our tests on 74 crystals, 83 quadrupole couplings of various elements lay typically 10% from the measured ones, and within 25% four times in five, though small ones can be far off."}, "notes": ["The gradients are for atoms at rest. Vzz is the tensor's principal value of largest size. A coupling is the size of eQVzz/h, for the isotope's tabulated quadrupole moment Q (Stone, IAEA, INDC(NDS)-0833, 2021). A site's number counts its element's sites in the structure's order.", "In our tests on five metals of lanthanides with 4f in the core, each relaxed in both codes, our DFT code's and VASP's gradients at atoms other than the lanthanide and Pt differed by up to a quarter, and small ones and their asymmetries by more.", "Any hyperfine field from the 4f moments of Pr is left out.", "The remaining notes are on the crystal's structure and ground state.", "Pr is calculated as trivalent, with its 4f electrons held in the core, so their moment and levels are left out. Its PAW file is pslibrary's, regenerated with an added f projector that was set by agreement with VASP."], "caution": "Some of these results are doubtful; see the notes after them.", "structure": {"cell": {"a": 4.124, "b": 4.183, "c": 23.999}, "sites": [["Pr", "2a", 0, 0, 0], ["Pr", "4j", 0.5, 0, 0.1485], ["Ni", "4i", 0, 0, 0.4504], ["Ni", "4j", 0.5, 0, 0.2996], ["Ge", "4i", 0, 0, 0.25], ["Ge", "4j", 0.5, 0, 0.4002]], "relaxed_in": "r²SCAN", "starting_structure": "a calculated one from the Materials Project"}, "values": {"sites": {"Pr1": {"Vzz_1e21_V_per_m2": null}, "Pr2": {"Vzz_1e21_V_per_m2": null}, "Ni1": {"Vzz_1e21_V_per_m2": 4.49, "asymmetry": 0.05, "isotope": "61Ni", "quadrupole_coupling_size_MHz": 17.6, "highest_NQR_line_MHz": 8.8}, "Ni2": {"Vzz_1e21_V_per_m2": -1.68, "asymmetry": 0.29, "isotope": "61Ni", "quadrupole_coupling_size_MHz": 6.58, "highest_NQR_line_MHz": 3.33}, "Ge1": {"Vzz_1e21_V_per_m2": -9.67, "asymmetry": 0.18, "Vzz_axis": "along c", "isotope": "73Ge", "quadrupole_coupling_size_MHz": 45.8, "highest_NQR_line_MHz": 7.62}, "Ge2": {"Vzz_1e21_V_per_m2": 1.94, "asymmetry": 0.92, "Vzz_axis": "along b", "isotope": "73Ge", "quadrupole_coupling_size_MHz": 9.21, "highest_NQR_line_MHz": 1.42}}}, "ground_state": {"method": "r²SCAN", "program": "our DFT code", "energy_above_hull_meV_per_atom": 67, "magnetic_order_without_4f_moments": "none"}, "notes_on_the_results": {"notes": ["In 10²¹ V/m², Vzz comes out as +12.8 (asymmetry 0.55) at Pr1 and +6.07 (asymmetry 0.55) at Pr2. That isn't given as a value, since the 4f electrons are frozen as a round shell, which leaves out their own gradient.", "By Löwdin's projections, Ge1's p orbital along the axis of Vzz holds 1.14 electrons, and the two across it 0.92 each on average; Ge2's p orbital along the axis of Vzz holds 1.09 electrons, and the two across it 1.08 each on average. These counts move charge from anions to cations, so they compare only between sites with like neighbours, and to about 0.03 electron. In our tests such counts followed large changes of a gradient, but not always those of about 10%.", "The gradient at Ni1 and Ni2 is less sure than the known error says. In our repeats of gradients over 0.3 × 10²¹ V/m² that passed our other checks, our DFT code's and VASP's sizes differed by over a quarter at 17 of 48 sites of Ni and 12 of 44 of Ir, against 4% of all others.", "At Ni1 and Ni2, a coarser mesh of k-points may change the gradient by up to a quarter, or by 0.04 × 10²¹ V/m² where it is small.", "Where the asymmetry is near 1, Vzz's sign and axis say little.", "The remaining notes are on the crystal's structure and ground state.", "The crystal lies 67 meV per atom above another structure of this formula, one from the Materials Project in space group Immm too but with its atoms arranged differently."]}, "run_times": {"this_property": ["Our DFT code, r²SCAN single point with electric field gradients, 2 runs (11 atoms): 18 s (480 k-points) and 30 s (960 k-points) on 16 vCPUs (AMD EPYC).", "Our DFT code, r²SCAN single point (11 atoms, 384 k-points): 78 s on 4 vCPUs (AMD EPYC).", "Together these used 18 vCPU-minutes."]}}